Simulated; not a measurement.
{"formula": "Ba3ZrIr2O9", "space_group": "P6_3/mmc", "property": "magnetic ground state among collinear orders", "method": {"name": "r²SCAN", "program": "dft", "known_error": "On oxides and halides that come out as metals without a U in our tests, it told rightly whether a magnet has a net moment or is an antiferromagnet in 25 of 44, and gave moments to 32 of 38 that have no magnetic order. Its competing phases and elements may have used one too. Put on one zero, their energies agreed within 0.13 meV per atom in nine of ten, but about one magnetic run in fifty ended in another state."}, "notes": ["The values leave out spin–orbit coupling.", "The ground state's two gaps alone don't show whether spin–orbit coupling has inverted the bands."], "caution": "Some of these results are doubtful; see the notes after them.", "values": {"magnetic_order": "none", "kind_of_order_is_decided_in_this_method": true, "net_moment_μB_per_formula_unit": 0.0}, "structure": {"cell": {"a": 5.81, "c": 14.306}, "sites": [["Ba", "2b", 0, 0, 0.25], ["Ba", "4f", "1/3", "2/3", 0.0939], ["Zr", "2a", 0, 0, 0], ["Ir", "4f", "1/3", "2/3", 0.664], ["O", "6h", 0.506, 0.012, 0.25], ["O", "12k", 0.1703, 0.3406, 0.583]], "relaxed_in": "r²SCAN", "starting_structure": "a calculated one from the Materials Project"}, "ground_state": {"method": "r²SCAN", "program": "dft", "energy_above_hull_meV_per_atom": 0}, "notes_on_the_results": {"notes": ["No lower state came from starting with parallel or opposed spins.", "The ground state's bands, in r²SCAN, touch or overlap only slightly, and that functional can close a real gap."]}}